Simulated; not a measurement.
{"formula": "TlSmGeBr6", "space_group": "P312", "property": "refractive index and optical absorption", "method": {"name": "r²SCAN+rVV10 by independent particles, moved to HSE06's gap, without excitons, local fields, phonons or spin–orbit coupling", "program": "our DFT code", "known_error": "We have no test with 4f electrons held in the core, and in our tests on 54 other crystals with direct gaps over 1.2 eV, it missed the refractive index measured below the gap by 3% on average."}, "notes": ["The 4f electrons of Sm are held in the core, so every transition from or to them is missing, and the real crystal can absorb light below these onsets.", "The onsets share the error of HSE06's gap. In our tests on ten halides of Tl or Pb, HSE06 without spin–orbit coupling missed the measured gap by 0.3 eV on average, either way.", "In our tests on five halides of Tl or Pb, HSE06's gap with the coupling was 0.4 to 1.0 eV narrower than the measured one.", "Coordinates of k are in the reciprocal axes of the conventional cell.", "The remaining notes are on the crystal's structure and ground state.", "Sm is calculated as trivalent, with its 4f electrons held in the core, so their moment and levels are left out. Its PAW file is pslibrary's, regenerated with an added f projector that was set by agreement with VASP.", "Sm's empty 4f level may really lie below the conduction band, and narrow the gap.", "The gap in r²SCAN+rVV10 is usually too narrow, unless a real 4f level lies inside it.", "With spin–orbit coupling a gap in r²SCAN+rVV10 is usually too narrow, so it needn't be nearer the real one than the gap without.", "The ground state's values with spin–orbit coupling are our DFT code's without it, plus the changes that VASP finds in r²SCAN, since our DFT code can't add it with our PAW files that hold 4f electrons in the core."], "caution": "Some of these results are doubtful; see the notes after them.", "structure": {"cell": {"a": 7.3, "c": 6.868}, "sites": [["Tl", "1a", 0, 0, 0], ["Sm", "1d", "1/3", "2/3", 0.5], ["Ge", "1f", "2/3", "1/3", 0.5], ["Br", "6l", 0.3745, 0.006, 0.2626]], "relaxed_in": "r²SCAN+rVV10", "starting_structure": "a calculated one from the Alexandria database"}, "values": {"refractive_index_at_long_wavelengths": 2.07, "electronic_permittivity": 4.29, "refractive_index_at_589_nm": 2.17, "refractive_index_at_589_nm_by_polarisation": {"across c": 2.18, "along c": 2.14}, "birefringence_at_long_wavelengths": 0.032, "birefringence_at_589_nm": 0.042, "abbe_number": 15, "onset_of_direct_absorption_at_1_per_μm_eV": 4.19, "onset_above_band_gap_eV": 0.32, "onset_of_direct_absorption_at_10_per_μm_eV": 4.2, "direct_absorption_at_589_nm_per_μm": 0, "efficiency_of_an_ideal_solar_cell_0.5_μm_thick_by_direct_absorption_percent": 0.0}, "ground_state": {"method": "r²SCAN+rVV10", "program": "our DFT code", "energy_above_hull_meV_per_atom": 50, "magnetic_order_without_4f_moments": "none"}, "notes_on_the_results": {"notes": ["Every transition is moved up by 0.55 eV, which makes the least direct gap 4.19 eV, as in HSE06. The band gap in HSE06 is 3.88 eV, and without phonons nothing is absorbed between the two.", "The transition across r²SCAN+rVV10's least direct gap, at a point near k = (0.44, −0.22, 0.19), is allowed: its Kane energy 2|p|²/m is 1.55 eV, as a mean over polarisations (2.1 across c and 0.40 along c).", "Up to 11 eV, the mean ε₂, smoothed by 0.1 eV, has peaks of 8.0 at 4.5 eV, 4.4 at 5.0 eV and 7.4 at 5.8 eV.", "Spin–orbit coupling, which is left out, narrows the least direct gap by an estimated 0.26 eV, and may move the onsets by as much.", "The remaining notes are on the crystal's structure and ground state.", "The ground state's band edges weren't searched for again with spin–orbit coupling, so its gap with that may be too wide."]}, "run_times": {"this_property": ["Our DFT code, HSE06 single point with band energies (9 atoms, 3×3×3 k-mesh, bands at 6 k-points): 87 s on 16 vCPUs (Intel Xeon).", "Our DFT code, r²SCAN+rVV10 single point with independent-particle optics (9 atoms, 4×4×4 k-mesh, 100 bands, k·p interpolation between the k-points): 39 s on 4 vCPUs (Intel Xeon).", "Our DFT code, r²SCAN+rVV10 single point with independent-particle optics (9 atoms, 4×4×4 k-mesh, 1 k-point for the optics, 31 empty bands): 33 s on 4 vCPUs (Intel Xeon).", "Together these used 28 vCPU-minutes."]}}